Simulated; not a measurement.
{"formula": "LiN3", "space_group": "C2/m", "property": "band gap", "method": {"name": "HSE06, without phonons or spin–orbit coupling, but for the values that name the coupling", "program": "dft"}, "notes": ["Coordinates of k are in the reciprocal axes of the conventional cell.", "The remaining notes are on the crystal's structure and ground state.", "r²SCAN makes azides too stable beside N₂. So an azide can seem stable though the real one would release energy by giving off N₂."], "values": {"band_gap_eV": 5.02, "gap_type": "indirect", "valence_top_at": "zone-boundary point k = (0, 0, 0.5)", "conduction_bottom_at": "zone-boundary point k = (1, 0, −0.5)", "least_direct_gap_eV": 5.52, "least_direct_gap_at": "zone-boundary point k = (0.5, 0.5, −0.5)", "band_gap_with_spin_orbit_eV": 5.02}, "structure": {"cell": {"a": 5.541, "b": 3.296, "c": 4.849, "beta": 105.03}, "sites": [["Li", "2a", 0, 0, 0], ["N", "2d", 0, 0.5, 0.5], ["N", "4i", 0.3849, 0, 0.2605]], "relaxed_in": "r²SCAN", "starting_structure": "a calculated one from the Materials Project"}, "ground_state": {"method": "r²SCAN", "program": "dft", "energy_above_hull_meV_per_atom": 52, "band_gap_eV": 4.14, "magnetic_order": "none"}, "notes_on_the_results": {"notes": ["Spin–orbit coupling doesn't change the gap in r²SCAN on this structure, and so is taken not to change HSE06's."], "on_the_method": {"known_error": "In our tests on crystals other than halides to which it gave 4 to 6 eV, HSE06 missed 14 measured band gaps by 0.4 eV on average, nearly always too narrow, and 28 edges of absorption by as much, either way."}}, "run_times": {"this_property": ["HSE06 single point with band energies (4 atoms, 147 k-points, bands at 7 k-points): 5 s on 16 vCPUs (AMD EPYC).", "r²SCAN+SOC single point with band energies (4 atoms, 196 k-points, with a search for the band edges over many further k-points): 5 s on 4 vCPUs (AMD EPYC).", "Together these used 1.7 vCPU-minutes.", "Of these, the runs added for a study of the band edges with spin–orbit coupling (methods run: r²SCAN+SOC) used 20 vCPU-seconds.", "A calculation may also rest on runs that weren't added for it."]}}